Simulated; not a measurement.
{"formula": "Pd4Au3Sn", "space_group": "I4/mmm", "property": "Bader charges", "method": {"name": "r²SCAN, with Bader's analysis of the density", "program": "our DFT code", "known_error": "In our tests on over 100 crystals, our DFT code's and VASP's mean charges of an element differed by 0.01 e in the median, and by about 0.3 e at most, in perchlorates, where our DFT code's match a calculation with all the electrons."}, "notes": ["Sites are numbered by element in the order of the structure's list, and are given only where an element's atoms differ by 0.05 e or more.", "A Bader charge is not an oxidation state: in a salt it's usually smaller, and in an alloy it also counts how the atoms share the space.", "Our own script averages the atoms' charges, and gives any maximum of the density on a bond between two like atoms of a non-metal or metalloid to those atoms.", "Electrons between the atoms, as in an electride, count as an atom's unless the density has a maximum there.", "The values leave out spin–orbit coupling."], "structure": {"cell": {"a": 4.221, "c": 14.779}, "sites": [["Pd", "8g", 0, 0.5, 0.123], ["Au", "2a", 0, 0, 0], ["Au", "4e", 0, 0, 0.2486], ["Sn", "2b", 0, 0, 0.5]], "relaxed_in": "r²SCAN", "starting_structure": "a calculated one from the Alexandria database"}, "values": {"mean_charges_e": {"Pd": -0.08, "Au": -0.2, "Sn": 0.92}, "charges_of_unlike_sites_e": {"Au1": -0.32, "Au2": -0.14}, "mean_basin_volumes_Å3": {"Pd": 15.7, "Au": 17.9, "Sn": 15.4}}, "ground_state": {"method": "r²SCAN", "program": "our DFT code", "energy_above_hull_meV_per_atom": 14, "magnetic_order": "none"}, "run_times": {"this_property": ["Our DFT code, r²SCAN single point with Bader charges (8 atoms, 800 k-points): 23 s on 4 vCPUs (AMD EPYC)."]}}